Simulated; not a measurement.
{"formula": "Mo2Cr3B2", "space_group": "C2/m", "property": "electric field gradients and quadrupole couplings", "method": {"name": "r²SCAN", "program": "dft", "known_error": "In our tests on 74 crystals, none a known magnet or with a U, 83 quadrupole couplings lay typically 10% from the measured ones, but small ones can be far off, and in four salts with nearly degenerate d orbitals Fe's Mössbauer splittings were mostly 1.6 to 3 times too large."}, "notes": ["The gradients are for atoms at rest. Vzz is the tensor's principal value of largest size. A coupling is the size of eQVzz/h, for the isotope's tabulated quadrupole moment Q (Stone, IAEA, INDC(NDS)-0833, 2021). A site's number counts its element's sites in the structure's order.", "The gradients are those of the magnetic state, whose order, uneven filling of the orbitals or slight distortion can give a site a gradient or an asymmetry that the structure's symmetry forbids. Where it makes a site's atoms differ, the largest is given. An NQR line leaves out the hyperfine field of that order, which would split it.", "The remaining notes are on the crystal's structure and ground state.", "r²SCAN puts the magnetic metals Cr, Fe and Co too low in energy beside many of their compounds, so one that has been made can seem unstable, most of all where that element is among its competing phases.", "r²SCAN can give a metal moments that are too large, or that the real one lacks, and can choose the wrong order."], "caution": "Some of these results are doubtful; see the notes after them.", "structure": {"cell": {"a": 8.669, "b": 3.049, "c": 5.861, "beta": 97.54}, "sites": [["Mo", "4i", 0.3667, 0, 0.6371], ["Cr", "2a", 0, 0, 0], ["Cr", "4i", 0.32, 0, 0.1434], ["B", "4i", 0.071, 0, 0.6303]], "relaxed_in": "r²SCAN", "starting_structure": "a calculated one from the Alexandria database"}, "values": {"sites": {"Mo": {"Vzz_1e21_V_per_m2": 2.81, "asymmetry": 0.96, "isotope": "95Mo", "quadrupole_coupling_size_MHz": 1.49, "highest_NQR_line_MHz": 0.398}, "Cr1": {"Vzz_1e21_V_per_m2": 1.93, "asymmetry": 0.84, "isotope": "53Cr", "quadrupole_coupling_size_MHz": 6.99, "highest_NQR_line_MHz": 3.88}, "Cr2": {"Vzz_1e21_V_per_m2": 1.84, "asymmetry": 0.96, "isotope": "53Cr", "quadrupole_coupling_size_MHz": 6.68, "highest_NQR_line_MHz": 3.82}, "B": {"Vzz_1e21_V_per_m2": 0.21, "asymmetry": 0.22, "Vzz_axis": "at 31° to its shortest bond (to B)", "isotope": "11B", "quadrupole_coupling_size_MHz": 0.21, "highest_NQR_line_MHz": 0.106}}}, "ground_state": {"method": "r²SCAN", "program": "dft", "energy_above_hull_meV_per_atom": 74, "magnetic_order": "antiferromagnetic"}, "notes_on_the_results": {"notes": ["By Löwdin's projections, B's p orbital along the axis of Vzz holds 0.88 electrons, and the two across it 0.91 each on average. These counts move charge from anions to cations, so they compare only between sites with like neighbours, and to about 0.03 electron. In our tests an imbalance of under 0.2 electron followed the gradient poorly.", "At Mo, Cr1 and Cr2, a coarser mesh of k-points may change the gradient by up to a quarter, or by 0.04 × 10²¹ V/m² where it is small.", "Where the asymmetry is near 1, Vzz's sign and axis say little."]}, "run_times": {"this_property": ["r²SCAN single point with electric field gradients, 2 runs (14 atoms, spin-polarised): 37 s (560 k-points) and 41 s (1,188 k-points) on 16 vCPUs (AMD EPYC).", "r²SCAN single point (14 atoms, 560 k-points, spin-polarised): 52 s on 16 vCPUs (AMD EPYC).", "Together these used 35 vCPU-minutes."]}}